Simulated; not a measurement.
{"formula": "LaCuW2O8", "space_group": "P-1", "property": "vacancy", "of": {"defect": "W vacancy", "charge": 0}, "method": {"name": "r²SCAN supercell, relaxed in a fixed cell", "program": "dft", "known_error": "In 25 pure metals the vacancy's energy was 0.3 eV from the measured one on average and up to 1.1 eV off, and five vacancies other than O's in compounds with a gap were 0.2 to 1.1 eV too low; no alloy or metallic compound was checked, and of magnetic compounds only two oxides, whose O vacancies were 0.3 and 0.9 eV too high."}, "notes": ["Only the neutral defect was calculated, though in a crystal with a gap a charged one may cost less.", "An element's sites are numbered in the order in which the structure lists them.", "The values leave out spin–orbit coupling.", "The remaining notes are on the crystal's structure and ground state.", "r²SCAN binds monovalent Cu in oxides too weakly against divalent Cu and the metal, by about 0.1 eV for each Cu atom in our test against measurement. So it makes Cu₂O unstable against CuO and Cu, though the real one is stable.", "r²SCAN puts Cu's and Ag's filled d levels too high, so such a compound's gap is typically 0.8 to 1.5 eV too narrow, and can close."], "structure": {"cell": {"a": 7.235, "b": 7.453, "c": 7.653, "alpha": 115.33, "beta": 115.44, "gamma": 90.98}, "sites": [["La", "2i", 0.1797, 0.2823, 0.4537], ["Cu", "2i", 0.2252, 0.6914, -0.0341], ["W", "2i", 0.2703, 0.2999, 0.0312], ["W", "2i", 0.3565, 0.9002, 0.7074], ["O", "2i", 0.052, 0.3092, 0.0883], ["O", "2i", 0.1495, 0.9962, 0.8041], ["O", "2i", 0.1802, 0.6476, 0.5567], ["O", "2i", 0.1987, 0.371, 0.8189], ["O", "2i", 0.2942, 0.9856, 0.5136], ["O", "2i", 0.3883, 0.1683, 0.2531], ["O", "2i", 0.4611, 0.5292, 0.2636], ["O", "2i", 0.4814, 0.8261, 0.0116]], "relaxed_in": "r²SCAN", "starting_structure": "a measured one from the Crystallography Open Database"}, "values": {"formation_energy_with_its_atom_put_in_its_element_eV": null, "element_as": null, "change_of_net_moment_muB": null}, "ground_state": {"method": "r²SCAN", "program": "dft", "energy_above_hull_meV_per_atom": 13, "magnetic_order": "none"}, "notes_on_the_results": {"notes": ["Its energy isn't settled. Of the 55 atoms over 5.0 Å away, it moves 1 by more than the 0.5 Å that is allowed. The largest such move is Cu's 1.16 Å, so the supercell may be too small for it, or the crystal unstable. The electrons or holes that it frees crowd the bands of so small a supercell, which can make its energy far too high. It changes the moments of atoms over 5.0 Å away by up to 0.6 μB, so either its own holes or electrons have settled far from it, or the whole supercell has turned magnetic. In a supercell of 96 atoms that repeats every 10.5 Å, the calculation gave 8.85 eV for the vacancy on W2, against bcc W (space group Im-3m). That is after 1.28 eV was taken off, by an estimate, for electrons or holes that crowd the bands. The cell's net moment changed by 0.71 μB. A lone vacancy's energy in this crystal may be very different, so nothing here counts as a value. A learned potential (PET-OMat) gave DFT its first guess. Ten further starting structures for DFT, on one of the sites, had a new bond or two between the vacancy's anions, or one anion moved into the empty site. Those gave no clearly lower form."]}, "run_times": {"this_property": ["The learned potential PET-OMat, relaxations of a supercell with a vacancy (95 atoms, 2 defect positions): 5.8 min on 16 vCPUs (AMD EPYC).", "r²SCAN relaxation in a fixed cell, 25 runs (8 k-points): from 1.8 min (96 atoms, 12 steps) to 7.0 min (95 atoms, 41 steps) on 16 vCPUs (AMD EPYC), summing to 91 min.", "r²SCAN single point, 25 runs: from 19 s (24 atoms, 72 k-points) to 3.0 min (95 atoms, 18 k-points, spin-polarised) on 16 vCPUs, summing to 36 min.", "r²SCAN single point (24 atoms, 32 k-points): 17 s on 4 vCPUs (AMD EPYC).", "Together these used 35 vCPU-hours.", "Its runs, timed or not, include those on the perfect crystal, but not any shared ones behind its element's energy."]}}